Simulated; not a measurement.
{"property": "binding of a point defect to a dislocation", "host": "InP", "host_structure": "zinc-blende", "dislocation": "perfect 60° dislocation", "burgers_vector": "1/2⟨110⟩, 4.18 Å long", "line": "⟨110⟩", "glide_plane": "{111}", "core": "In core", "form": "glide set, with a 5/7 ring and a single period (rings as seen along the line)", "defect": "Au in place of In", "series": ["Substitutes for In, and its vacancy, at the perfect 60° dislocation (In core) in InP, by defect", "Au in place of In at the dislocations of InP, by dislocation"], "definition": "The defect's energy in the perfect crystal less that at its best place found at the core, each over the same cell without it, so that a positive value means attraction. The defect is defined by the atoms added and removed, and may take any shape. The main value has the Fermi level at the middle of each method's own gap, and on each side the charge that HSE06 makes stable there, among those found. The cores' own bands keep their filling.", "cell": "A periodic cell of 576 atoms, 16.7 Å long along the line, has two straight dislocations of opposite sign. Each lies 20 Å from the nearest other, and the cell was strained to cancel its mean stress, except along the line. They were begun undissociated, and the cell is too small for widely split partials. The two cores are chemically unlike, and can carry opposite charges, which shifts each one's electrostatic potential. One dislocation takes the defect.", "method": "Plane-wave PAW DFT in our DFT code, at 0 K, with no vibrations or spin–orbit coupling. Every run has a cutoff of 330 eV (the middle of its fade, and below the program's default for many elements) and Gaussian smearing of 0.01 eV. r²SCAN relaxed the structures, at its own lattice. The values in HSE06 and a dielectric-dependent r²SCAN hybrid (10.3% exact exchange, which is 1/ε∞ in r²SCAN) are single points on those. Each supercell's energy follows our DFT code's search for lower electronic states, magnetic ones included. The reference is a perfect supercell of 576 atoms with the same length along the line. Forces are under 0.02 eV/Å, at the k-point (¼, ¼, ¼). Charged cells have Kumagai and Oba's correction, with r²SCAN's static permittivity (a mean of 12.7), and the two cells are aligned by the potential at the atoms farthest from the cores. A charge counts only where our own test finds its carriers bound to the defect, and not spread through the cell or along a core. A carrier that only a hybrid's own relaxation would trap is missed.", "search": "At the core the learned potential PET-MAD made 56 relaxations, from unlike sites and from random leaps. At each charge of the main search another learned potential relaxed 36 starts. DFT relaxed 20 structures: the lowest of those and some sites picked for their strain or bonding, and at other charges its own lowest and some with a bond opened. The perfect crystal was searched likewise, with 9 in DFT.", "known_errors": "This kind of calculation missed its small check against measurements. In Si, r²SCAN binds neutral O 44% and neutral B 90% more strongly than measured, and neutral Au 53% more weakly, though measurements average over sites. A weaker check of sites, mostly against images of nitride alloys, passed with 9 of 10: in eight cases in GaN, AlN and diamond (four from one experiment) r²SCAN puts the solute on the observed side of the core, as its size alone would, and in GaN it picks the dislocation that gathers more Al, but not the one that gathers more Mg. Binding energies in other hosts, and the charge levels, are unchecked. In 15 repeats, a cell with 1.8 times the atoms changed r²SCAN's binding by 0.025 eV (3%) on average, and by up to 0.08 eV (20%) for a charged dopant in GaAs. In 5, a longer line changed it by 0.016 eV (1%) on average. In 29 random cases, two searches from different seeds, one twice as wide and neither with exchanges of atoms, gave main values within 0.05 eV in 25. For a vacancy and an interstitial in SiC they differed by 0.6 and 0.7 eV (19 and 66%). In 6 cases the energy at some charge differed by over 0.1 eV, so the other charges and the levels are less sure. On 67 bindings in 14 semiconductors, r²SCAN in VASP differed by 0.024 eV (2%) on average, and at most by 0.18 eV (43%), for Cu in InP. That leaves out five in which VASP ended in another spin state, and those in which it gave no value. In 58 tests of r²SCAN, PBEsol and RPBE on small cells, these settings gave forces within 0.5% of those at 600 eV with the default cores.", "charge": {"at_the_core": 0, "in_the_perfect_crystal": -1}, "binding_energy_eV": {"r²SCAN": 1.72, "HSE06": 1.91, "dielectric-dependent r²SCAN hybrid": 1.84}, "agreement": "All find attraction. They span 0.19 eV, or 10% of their mean size.", "by_charge": {"+3": {"r²SCAN at the core": "not calculated", "r²SCAN in the perfect crystal": "leaves holes in a band"}, "+2": {"r²SCAN at the core": "leaves holes in a band", "r²SCAN in the perfect crystal": "4 P at 2.43–2.44 Å, 0.0 μB, and metastable, as freeing carriers to a band gains 0.10 eV"}, "+1": {"r²SCAN at the core": "not calculated", "r²SCAN in the perfect crystal": "4 P at 2.43–2.45 Å, 3.0 μB"}, "0": {"r²SCAN at the core": "2 P at 2.30 Å, 0.0 μB", "r²SCAN in the perfect crystal": "4 P at 2.44–2.45 Å, 0.0 μB", "binding_eV": {"r²SCAN": 1.93, "HSE06": 2.17}}, "−1": {"r²SCAN at the core": "2 P + 1 In at 2.31–2.84 Å, 1.0 μB", "r²SCAN in the perfect crystal": "4 P at 2.45 Å, 1.0 μB", "binding_eV": {"r²SCAN": 1.42}}, "−2": {"r²SCAN at the core": "2 P + 2 In at 2.39–2.78 Å, 0.0 μB", "r²SCAN in the perfect crystal": "4 P at 2.44–2.45 Å, 0.0 μB", "binding_eV": {"r²SCAN": 1.51, "HSE06": 1.48}}}, "charge_levels": {"about": "Transitions between the charges that count, in eV above the perfect crystal's valence edge, so with no shallow, hydrogen-like ones. HSE06 has only the charges that r²SCAN makes stable, or nearly so, in or near its gap, at the core or in the crystal. The core's are given only within the window in which the clean core stays neutral, as judged by the clean array's bands and by opening or forming a bond to trap two carriers, with like trials of one.", "r²SCAN": {"crystal's_gap": 1.03, "in_the_perfect_crystal": {"+1/0": 0.04, "0/−1": 0.31, "−1/−2": 0.67}, "window": [0.22, 0.89], "at_the_core": {"0/−2": 0.7}, "binding_eV_with_the_Fermi_level_at_the_window's_ends": [1.93, 1.51]}, "HSE06": {"crystal's_gap": 1.36, "in_the_perfect_crystal": {"+1/0": 0.08, "0/−1": 0.42, "−1/−2": 0.83}, "window": [0.24, 1.2], "at_the_core": {"0/−2": 0.97}, "binding_eV_with_the_Fermi_level_at_the_window's_ends": [2.17, 1.48]}}, "by_place": {"about": "r²SCAN's binding at each unlike place that it relaxed, with the charge 0 there and in the perfect crystal.", "columns": ["x from the core's middle (Å)", "y", "the clean site's volume (% over the crystal's)", "nearest atoms", "binding (eV)"], "rows": [[-0.4, 1.4, 22.7, "2 P at 2.30 Å", 1.93], [-0.6, 1.4, 22.7, "2 P at 2.31–2.32 Å", 1.66], [2.7, 1.0, 2.7, "3 P + 1 In at 2.38–2.71 Å", 1.37], [-1.4, 4.1, -5.5, "4 P at 2.40–2.46 Å", 0.75], [-9.7, -9.6, 0.0, "4 P at 2.44–2.46 Å", 0.16, "between the dislocations"]]}, "structures_in_r²SCAN": {"about": "Of the main states. Atoms are given in Å from the guest, with z along the line, and at the core y normal to {111}. The crystal's nearest neighbours are 2.56 Å apart. A Löwdin charge depends on its basis, and suits only a comparison of the two places.", "clean_core": {"period_ang": 4.18, "in_8.35_ang_of_line": {"rings_of_3_4_5_or_7_atoms": {"5": 2, "7": 6}, "atoms_without_their_four_usual_neighbours": {"In bonded to 1 In and 2 P": 2, "In bonded to 1 In and 3 P": 2}}, "shortest_and_longest_bonds_ang": {"In–P": [2.48, 2.73], "In–In": [2.75, 2.75]}, "least_and_greatest_bond_angle_deg": [92, 144]}, "at_the_core": {"ang_from_the_core's_middle": 1.4, "side": "the extra half-plane's (compressed)", "clean_site's_Voronoi_volume_percent_over_the_crystal's": 22.7, "clean_site's_neighbours": {"In": 1, "P": 2}, "electron's_potential_energy_at_the_clean_site_over_the_far_atoms'_eV": -0.26, "nearest_atoms": "2 P at 2.30 Å", "ang_off_its_site": 0.65, "host_atoms_that_moved_over_0.3_bonds": 0, "Lowdin_charge_e": 0.51, "moment_added_to_the_cell_muB": 0.0, "atoms": ["Au 0.00 0.00 0.00", "P -1.60 -1.63 0.27", "P 0.20 2.26 -0.39", "In 2.76 -0.24 1.10", "In -2.94 -0.67 -1.83", "In -1.12 2.94 1.68", "In 0.30 -0.24 -3.64", "In -2.92 -0.64 2.23", "In -1.11 2.95 -2.45", "In 2.52 3.13 -0.63", "P 3.77 -1.51 -0.85", "In 2.93 -0.40 -2.93", "In -0.96 -4.09 0.62", "P 3.43 2.15 1.50", "P -0.01 2.10 3.78", "P -3.39 1.88 1.94", "P -3.37 1.86 -2.19", "P -1.78 -1.54 -3.95"]}, "in_the_perfect_crystal": {"nearest_atoms": "4 P at 2.45 Å", "ang_off_its_site": 0.0, "host_atoms_that_moved_over_0.3_bonds": 0, "Lowdin_charge_e": 0.72, "moment_added_to_the_cell_muB": 1.0, "guest's_Hirshfeld_moment_muB": 0.22, "charge_correction_eV": 0.06, "atoms": ["Au 0.00 0.00 0.00", "P 1.10 -0.78 -2.05", "P 1.10 -0.78 2.04", "P 0.08 2.45 -0.01", "P -2.28 -0.89 -0.01", "In -1.14 3.36 2.03", "In -3.55 -0.04 2.03", "In 3.52 0.01 -2.08", "In 1.17 -3.32 -2.08", "In 3.52 0.00 2.08", "In 1.17 -3.32 2.08", "In -1.14 3.36 -2.04", "In -3.55 -0.04 -2.04", "In 0.02 -0.02 4.18", "In 0.01 -0.01 -4.19", "In 2.40 3.44 0.00", "In -2.44 -3.41 0.00"]}}, "run_times": ["r²SCAN relaxation of the host alone in the dipole's cell, with a search for lower electronic states, in our DFT code (576 atoms): 53 s on one H200.", "a search of a defect's sites and shapes, with the learned potential PET-MAD, 2 runs (576 atoms): 163 to 467 s each on 16 vCPUs (AMD EPYC 9755, Intel Xeon).", "r²SCAN relaxation of the defect in the dipole's cell, with a search for lower electronic states, in our DFT code, 20 runs (576 atoms): 70 to 380 s each on one H100.", "relaxations with a learned potential, and not DFT, 10 runs (576 atoms): 3 to 7 s each on one shared H100.", "r²SCAN relaxation of the host after the guest has left, in the dipole's cell, with a search for lower electronic states, in our DFT code, 3 runs (576 atoms): 57 to 59 s each on one H100.", "HSE06 single point of the defect in the dipole's cell, with a search for lower electronic states, in our DFT code, 2 runs (576 atoms): 131 s each on one H100.", "HSE06 single point of the host alone in the dipole's cell, with a search for lower electronic states, in our DFT code (576 atoms): 116 s on one H100.", "r²SCAN relaxation of carriers that the clean core traps, in the dipole's cell, with a search for lower electronic states, in our DFT code, 6 runs (576 atoms): 145 to 476 s each on one H100.", "HSE06 single point of carriers that the clean core traps, in the dipole's cell, with a search for lower electronic states, in our DFT code, 3 runs (576 atoms): 125 to 128 s each on one H100.", "dielectric-dependent r²SCAN hybrid single point of the defect in the dipole's cell, with a search for lower electronic states, in our DFT code (576 atoms): 168 s on one H100.", "dielectric-dependent r²SCAN hybrid single point of the host alone in the dipole's cell, with a search for lower electronic states, in our DFT code (576 atoms): 153 s on one H100.", "r²SCAN relaxation of the host alone in the perfect supercell, with a search for lower electronic states, in our DFT code (576 atoms): 46 s on one H100.", "r²SCAN relaxation of the defect in the perfect supercell, with a search for lower electronic states, in our DFT code, 9 runs (576 atoms): 68 to 383 s each on one H100.", "HSE06 single point of the defect in the perfect supercell, with a search for lower electronic states, in our DFT code, 5 runs (576 atoms): 136 to 1,619 s each on one H100.", "HSE06 single point of the host alone in the perfect supercell, with a search for lower electronic states, in our DFT code (576 atoms): 111 s on one H200.", "dielectric-dependent r²SCAN hybrid single point of the defect in the perfect supercell, with a search for lower electronic states, in our DFT code (576 atoms): 222 s on one H100.", "dielectric-dependent r²SCAN hybrid single point of the host alone in the perfect supercell, with a search for lower electronic states, in our DFT code (576 atoms): 148 s on one H200."]}